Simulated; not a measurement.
{"material": "Fm-3m LuS(100) on Fm-3m TbAs(100)", "family": "joints between two conductors", "design": {"substrate": "TbAs", "film": "LuS", "fit": 1}, "method": "One abrupt interface between two stoichiometric slabs in vacuum, at 0 K, with the film strained to the substrate. Indices are on the axes of each space group's standard setting. Each crystal was relaxed beforehand in r²SCAN+rVV10 in VASP. The learned potential PET-MAD ranked its faces and endings, and with D3 chose the arrangement, and but for magnetic metals and some other magnets set the film's thinning and inner displacements and each slab's far face, which DFT holds as they are. r²SCAN+rVV10 in our DFT code (PAW, 480 eV, dipole correction) relaxed up to 6 Å on each side of the interface, and the same atoms of each slab alone, for up to three pairs of endings. The values are those of the pair with the highest work of separation less the cost of its two cuts, which is the potential's less what the bare slabs gain in DFT.", "check_against_measurements": {"summary": "The works were compared with published values for 30 pairs. The 6 pairs of solid elements, whose values rest on estimated surface energies, were 0.27 J/m² off (root mean square), but the 24 of a metal on a carbide, nitride or boride, mostly measured as liquid drops and then raised by 28% (the median by which the solid metals' calculated surface energies exceed their liquids' measured surface tensions), were 1.3 J/m² too high on average, and their differences hardly beat predicting none (1.15 against 1.26 J/m²). The work functions of 41 faces, nearly all of elements, were 0.31 eV off, and 0.11 eV too low on average. Works between other compounds, and the distance, are unchecked. About a fifth of the library was added after this comparison: most of its magnets, ordered alloys and semimetals, every crystal of over 24 atoms, and those with Pr, Nd or a noble gas.", "properties": {"work of separation": {"bar": "missed, with an error in a change of 1.18 J/m², against a bar of 0.45 and 1.44 for predicting no change", "least_change_taken_as_resolved": "1.45 J/m²"}, "contact potential": {"bar": "missed, with an error in a change of 0.41 eV, against a bar of 0.30 and 0.82 for predicting no change", "least_change_taken_as_resolved": "0.45 eV"}}}, "known_limit": "Where our DFT code holds a lanthanide's 4f shell in the core, it uses pslibrary's PAW files with an added f projector. That projector was set by agreement with VASP, so a repeat in VASP isn't wholly independent.", "warnings": ["The 4f electrons of Tb and Lu are held in the core, as for a trivalent atom, by pslibrary's PAW files with an added f projector that was set by agreement with VASP.", "Nothing tests how far the two crystals would react in time, or whether this interface could be grown. Other faces, endings or oxygen contents can give very different values."], "caution": "Some of these results are doubtful; see the notes after them.", "substrate": {"formula": "TbAs", "space_group": "Fm-3m", "lattice_lengths_A": [5.824, 5.824, 5.824], "face": "(100)", "cells_in_the_ending": 1, "outer_planes_before_relaxing": "TbAs, TbAs at 2.9 Å", "on_the_relaxed_bare_face": "each element's outermost atom lies at a depth of 0.0 Å for As and 0.1 Å for Tb", "bare_work_function_eV": 3.98}, "film": {"formula": "LuS", "space_group": "Fm-3m", "lattice_lengths_A": [5.339, 5.339, 5.339], "face": "(100)", "cells_in_the_ending": 1, "outer_planes_before_relaxing": "LuS, LuS at 2.7 Å", "on_the_relaxed_bare_face": "each element's outermost atom lies at a depth of 0.0 Å for S and 0.4 Å for Lu", "note": "The lattice lengths are the unstrained crystal's, and the bare levels the strained film's.", "bare_work_function_eV": 2.49}, "fit": "5 cells of LuS(100) on 4 of TbAs(100), with [031] along [011], in 67.8 Å² and 82 atoms; the film is strained by −2.4% and −2.4% in the plane and +0.5% along its normal", "values": {"work_of_separation_J_per_m2": 0.92, "shortest_distance_across_A": 2.8, "contact_potential_eV": -1.49}, "standard_errors": {}, "definitions": {"work_of_separation_J_per_m2": "The energy to part the interface into two relaxed slabs, with the film still strained.", "shortest_distance_across_A": "The shortest distance between an atom of the substrate and one of the film.", "contact_potential_eV": "The film's work function less the substrate's, on the bare faces that join."}, "search": ["the learned potential PET-MAD, with D3's dispersion, relaxed 32 placings, and has a work of separation of 0.84 J/m² for this one", "TbAs ends, before relaxing and in one cell of its face, in TbAs, TbAs at 2.9 Å", "LuS ends, before relaxing and in one cell of its face, in LuS, LuS at 2.7 Å", "the potential has no spin, and was given Y in place of Tb"], "other_endings": [], "bonding": "shortest distance across 2.80 Å (Lu–As, the film's atom first); contacts within 1.17 times their covalent radii and 0.7 Å of both atoms' shortest: Lu–As 7.4 per nm² at 2.80–3.46 Å, S–Tb 5.9 per nm² at 3.34–3.42 Å, Lu–Tb 5.9 per nm² at 3.57–3.58 Å", "structure": {"cell_A": [[8.236, 0.0, 0.0], [0.0, 8.236, 0.0], [0.0, 0.0, 35.84]], "symbols": "Tb As Tb As Tb As Tb As Tb As Tb As Tb As Tb As Tb As Tb As Tb As Tb As Tb As Tb As Tb As Tb As Lu S Lu S Lu S Lu S Lu S Lu S Lu S Lu S Lu S Lu S Lu S Lu S Lu S Lu S Lu S Lu S Lu S Lu S Lu S Lu S Lu S Lu S Lu S Lu S Lu S", "substrate_atoms": 32, "positions_from_the_learned_potential_A": [[2.06, 2.06, 6.68], [8.24, 0.0, 6.54], [8.24, 0.0, 9.47], [2.06, 2.06, 9.5], [2.06, 2.06, 12.38], [8.23, 4.12, 12.37], [8.19, 0.04, 15.14], [2.07, 2.06, 15.36], [2.06, 6.18, 6.68], [8.24, 4.12, 6.54], [8.24, 4.12, 9.47], [2.06, 6.18, 9.5], [2.06, 6.18, 12.38], [8.23, 0.0, 12.37], [0.04, 4.17, 15.15], [2.04, 6.17, 15.5], [6.17, 2.06, 6.68], [4.12, 0.0, 6.54], [4.12, 0.0, 9.47], [6.17, 2.06, 9.5], [6.18, 2.06, 12.38], [4.12, 4.12, 12.37], [4.06, 8.19, 15.14], [6.18, 2.06, 15.5], [6.17, 6.18, 6.68], [4.12, 4.12, 6.54], [4.12, 4.12, 9.47], [6.17, 6.18, 9.5], [6.17, 6.18, 12.36], [4.12, 8.24, 12.37], [4.17, 4.07, 15.15], [6.16, 6.18, 15.28], [4.45, 1.24, 28.94], [3.63, 7.0, 29.3], [3.62, 7.0, 26.44], [4.45, 1.24, 26.37], [4.45, 1.24, 23.73], [3.62, 7.01, 23.73], [3.64, 7.02, 21.06], [4.46, 1.24, 21.0], [4.5, 1.32, 18.29], [3.71, 7.06, 18.37], [6.1, 6.18, 28.94], [5.27, 3.71, 29.3], [5.27, 3.71, 26.44], [6.09, 6.18, 26.37], [6.09, 6.18, 23.73], [5.27, 3.71, 23.73], [5.26, 3.72, 21.05], [6.1, 6.18, 20.97], [6.11, 6.18, 18.06], [5.21, 3.78, 18.35], [1.15, 7.83, 28.94], [0.33, 5.36, 29.3], [0.33, 5.36, 26.44], [1.15, 7.83, 26.37], [1.15, 7.83, 23.73], [0.33, 5.36, 23.73], [0.33, 5.35, 21.05], [1.16, 7.82, 21.01], [1.25, 7.77, 18.31], [0.26, 5.29, 18.36], [2.8, 4.53, 28.94], [1.98, 2.06, 29.3], [1.98, 2.06, 26.44], [2.8, 4.54, 26.37], [2.8, 4.54, 23.73], [1.98, 2.07, 23.73], [1.98, 2.06, 21.14], [2.8, 4.55, 20.99], [2.72, 4.58, 18.26], [1.97, 2.06, 18.57], [7.74, 2.88, 28.94], [6.92, 0.41, 29.3], [6.92, 0.42, 26.44], [7.74, 2.89, 26.37], [7.74, 2.89, 23.73], [6.92, 0.42, 23.73], [6.93, 0.41, 21.06], [7.73, 2.88, 21.0], [7.69, 2.79, 18.28], [6.98, 0.34, 18.39]], "relaxed_positions_A": [[2.06, 2.06, 6.68], [8.24, 0.0, 6.54], [8.24, 0.0, 9.47], [2.06, 2.06, 9.5], [2.06, 2.06, 12.36], [8.23, 4.12, 12.38], [8.19, 0.05, 15.15], [2.06, 2.06, 15.31], [2.06, 6.18, 6.68], [8.24, 4.12, 6.54], [8.24, 4.12, 9.47], [2.06, 6.18, 9.5], [2.06, 6.18, 12.38], [8.23, -0.0, 12.38], [0.04, 4.16, 15.16], [2.05, 6.18, 15.49], [6.17, 2.06, 6.68], [4.12, 0.0, 6.54], [4.12, 0.0, 9.47], [6.17, 2.06, 9.5], [6.17, 2.06, 12.38], [4.11, 4.13, 12.38], [4.07, 8.19, 15.16], [6.18, 2.06, 15.49], [6.17, 6.18, 6.68], [4.12, 4.12, 6.54], [4.12, 4.12, 9.47], [6.17, 6.18, 9.5], [6.17, 6.18, 12.37], [4.12, 8.24, 12.38], [4.16, 4.07, 15.17], [6.17, 6.18, 15.34], [4.46, 1.23, 28.99], [3.64, 7.0, 29.36], [3.63, 7.0, 26.5], [4.46, 1.24, 26.42], [4.46, 1.24, 23.78], [3.63, 7.0, 23.78], [3.64, 7.02, 21.03], [4.47, 1.24, 21.1], [4.52, 1.32, 18.43], [3.71, 7.07, 18.34], [6.11, 6.18, 28.99], [5.28, 3.71, 29.36], [5.28, 3.71, 26.5], [6.1, 6.18, 26.42], [6.1, 6.18, 23.78], [5.28, 3.71, 23.78], [5.26, 3.72, 21.02], [6.11, 6.18, 21.03], [6.11, 6.18, 18.14], [5.21, 3.78, 18.32], [1.16, 7.82, 28.99], [0.34, 5.35, 29.36], [0.34, 5.35, 26.5], [1.16, 7.83, 26.42], [1.16, 7.83, 23.78], [0.34, 5.36, 23.78], [0.33, 5.34, 21.03], [1.17, 7.82, 21.1], [1.24, 7.76, 18.44], [0.28, 5.29, 18.33], [2.81, 4.53, 28.99], [1.99, 2.06, 29.36], [1.99, 2.06, 26.5], [2.81, 4.53, 26.42], [2.81, 4.53, 23.78], [1.99, 2.06, 23.78], [1.98, 2.06, 21.13], [2.81, 4.54, 21.09], [2.74, 4.6, 18.41], [1.98, 2.06, 18.55], [7.75, 2.88, 28.99], [6.93, 0.41, 29.36], [6.93, 0.41, 26.5], [7.75, 2.88, 26.42], [7.75, 2.89, 23.78], [6.93, 0.41, 23.78], [6.95, 0.41, 21.03], [7.74, 2.88, 21.1], [7.68, 2.81, 18.42], [7.0, 0.35, 18.35]], "largest_force_eV_per_A": 0.021}, "notes_on_the_results": {"warnings": ["TbAs has few states at its Fermi level, which its faces, strain or doping can therefore move, and it's calculated without spin–orbit coupling."]}, "run_times": ["structure search with the learned potential PET-MAD and D3 (82 atoms): 78 s on 16 vCPUs (AMD EPYC).", "r²SCAN+rVV10 relaxation of a slab in our DFT code, 2 runs (50 to 82 atoms): 121 to 637 s each on 16 vCPUs (AMD EPYC).", "r²SCAN+rVV10 single point of a slab in our DFT code (82 atoms): 724 s on 60 vCPUs (Intel Xeon).", "r²SCAN+rVV10 relaxation of a slab in our DFT code (32 atoms): 17 s on 16 vCPUs (AMD EPYC).", "r²SCAN+rVV10 single point of a slab in our DFT code (32 atoms): 92 s on 16 vCPUs (Intel Xeon).", "r²SCAN+rVV10 single point of a slab in our DFT code (50 atoms): 260 s on 16 vCPUs (AMD EPYC)."]}